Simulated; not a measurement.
{"formula": "BaCu2Sb2", "space_group": "I4/mmm", "property": "Bader charges", "method": {"name": "r²SCAN, with Bader's analysis of the density", "program": "our DFT code", "known_error": "In our tests on over 100 crystals, our DFT code's and VASP's mean charges of an element differed by 0.01 e in the median, and by about 0.3 e at most, in perchlorates, where our DFT code's match a calculation with all the electrons."}, "notes": ["Sites are numbered by element in the order of the structure's list, and are given only where an element's atoms differ by 0.05 e or more.", "A Bader charge is not an oxidation state: in a salt it's usually smaller, and in an alloy it also counts how the atoms share the space.", "Our own script averages the atoms' charges, and gives any maximum of the density on a bond between two like atoms of a non-metal or metalloid to those atoms.", "Electrons between the atoms, as in an electride, count as an atom's unless the density has a maximum there.", "The values leave out spin–orbit coupling."], "caution": "The crystal's structure or ground state is in some doubt; see the notes after the results.", "values": {"mean_charges_e": {"Ba": 1.28, "Cu": -0.07, "Sb": -0.57}, "charges_of_unlike_sites_e": {"Cu1": -0.14, "Cu2": -0.04, "Sb1": -0.38, "Sb2": -0.73, "Sb3": -0.6}, "mean_basin_volumes_Å3": {"Ba": 26.1, "Cu": 16.6, "Sb": 29.7}}, "structure": {"cell": {"a": 4.67, "c": 32.666}, "sites": [["Ba", "2a", 0, 0, 0], ["Ba", "4e", 0, 0, 0.3349], ["Cu", "4e", 0, 0, 0.2074], ["Cu", "8g", 0, 0.5, 0.0843], ["Sb", "4d", 0, 0.5, 0.25], ["Sb", "4e", 0, 0, 0.1259], ["Sb", "4e", 0, 0, 0.4549]], "relaxed_in": "r²SCAN", "starting_structure": "a calculated one from the Materials Cloud three-dimensional crystals database, as copied in the data set Massive Atomic Diversity"}, "ground_state": {"method": "r²SCAN", "program": "our DFT code", "energy_above_hull_meV_per_atom": 9, "magnetic_order": "none"}, "notes_on_the_results": {"notes": ["The remaining notes are on the crystal's structure and ground state.", "The crystal lies 9 meV per atom above another structure of this formula, one built by analogy with a form of BaNi₂As₂, in space group C2/m.", "Another structure of this formula, one from the Materials Project in space group P4/nmm, lies 6 meV per atom below the crystal."]}, "run_times": {"this_property": ["Our DFT code, r²SCAN single point with Bader charges (15 atoms, 256 k-points): 58 s on 4 vCPUs (AMD EPYC)."]}}